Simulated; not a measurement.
{"series": "Ions by the loss of py from MBr3(py), in the gas", "what_changes": "the central atom, M", "about": "These values are gathered from the members' own records, and the series may have further members that aren't given here. A pair of members is compared in the methods that have both. The methods disagree on it if two put it in opposite orders, each by more than any stated margin, and it's otherwise too close to tell if one is within that margin. Signs are counted likewise. A percentage is null where the mean size is within the margin. Agreement between methods doesn't show that they're right.", "quantities": [{"quantity": "the threshold at 0 K of dissociative ionisation, in eV", "methods_and_checks": ["A threshold is the least energy that an electron has to bring for the parts at rest, with no barrier or resonance calculated, and a negative one means that the step gives out energy. Single points in PySCF, in a triple-zeta basis with diffuse functions (quadruple zeta for CCSD(T)), on ωB97X-D3(BJ) structures, with a shared spin–orbit shift and, unless the value is vertical, zero-point energy. A member may never have been made. Each ion has the lowest form that any start reached. Other isomers weren't searched for, and may lie lower. The check that follows covers only the members that are marked as within it. On 16 measured thresholds of dissociative ionisation (of halomethanes, three hydrides and three carbonyls), ωB97M-V is off by a mean of 0.25 eV (2.1%), which passes the limit of 3% that was set beforehand, as do its trends."], "members": [{"member": "e⁻ + BBr3(py) → BBr3⁺ + pyridine + 2 e⁻", "ωB97M-V": 11.62, "PBE0-D3(BJ)": 11.48, "r²SCAN-D4": 11.34, "B2GP-PLYP-D3(BJ)": 11.6, "CCSD(T)": 11.76}, {"member": "e⁻ + AlBr3(py) → AlBr3⁺ + pyridine + 2 e⁻", "ωB97M-V": 12.14, "PBE0-D3(BJ)": 11.99, "r²SCAN-D4": 11.95, "B2GP-PLYP-D3(BJ)": 12.18, "CCSD(T)": 12.3}, {"member": "e⁻ + GaBr3(py) → GaBr3⁺ + pyridine + 2 e⁻", "ωB97M-V": 11.78, "PBE0-D3(BJ)": 11.62, "r²SCAN-D4": 11.62, "B2GP-PLYP-D3(BJ)": 11.85}, {"member": "e⁻ + InBr3(py) → InBr3⁺ + pyridine + 2 e⁻", "ωB97M-V": 11.51, "PBE0-D3(BJ)": 11.33, "r²SCAN-D4": 11.33, "B2GP-PLYP-D3(BJ)": 11.56}], "agreement": {"margin": 0.05, "all methods": {"on_each_member's_sign": {"agree": 4, "disagree": 0}, "on_each_pair's_order": {"agree": 5, "disagree": 0, "too_close_to_tell": 1}}, "PBE0-D3(BJ) against ωB97M-V": {"on_each_member's_sign": {"agree": 4, "disagree": 0}, "on_each_pair's_order": {"agree": 6, "disagree": 0}, "mean_difference": -0.157, "mean_absolute_difference_as_percent_of_the_mean_size": 1.3, "mean_absolute_difference_in_changes_between_members_as_percent_of_their_mean_size": 6.3}, "r²SCAN-D4 against ωB97M-V": {"on_each_member's_sign": {"agree": 4, "disagree": 0}, "on_each_pair's_order": {"agree": 5, "disagree": 0, "too_close_to_tell": 1}, "mean_difference": -0.203, "mean_absolute_difference_as_percent_of_the_mean_size": 1.7, "mean_absolute_difference_in_changes_between_members_as_percent_of_their_mean_size": 18.0}, "B2GP-PLYP-D3(BJ) against ωB97M-V": {"on_each_member's_sign": {"agree": 4, "disagree": 0}, "on_each_pair's_order": {"agree": 5, "disagree": 0, "too_close_to_tell": 1}, "mean_difference": 0.035, "mean_absolute_difference_as_percent_of_the_mean_size": 0.4, "mean_absolute_difference_in_changes_between_members_as_percent_of_their_mean_size": 13.7}, "CCSD(T) against ωB97M-V": {"on_each_member's_sign": {"agree": 2, "disagree": 0}, "on_each_pair's_order": {"agree": 1, "disagree": 0}, "mean_difference": 0.15, "mean_absolute_difference_as_percent_of_the_mean_size": 1.3, "mean_absolute_difference_in_changes_between_members_as_percent_of_their_mean_size": 3.8}}}, {"quantity": "the threshold at 0 K of dissociative attachment, with the electron on what remains, in eV", "methods_and_checks": ["A threshold is the least energy that an electron has to bring for the parts at rest, with no barrier or resonance calculated, and a negative one means that the step gives out energy. Single points in PySCF, in a triple-zeta basis with diffuse functions (quadruple zeta for CCSD(T)), on ωB97X-D3(BJ) structures, with a shared spin–orbit shift and, unless the value is vertical, zero-point energy. A member may never have been made. Each ion has the lowest form that any start reached. Other isomers weren't searched for, and may lie lower. Thresholds of attachment aren't checked against measurements."], "members": [{"member": "e⁻ + BBr3(py) → BBr3⁻ + pyridine", "ωB97M-V": 0.45, "PBE0-D3(BJ)": 0.32, "r²SCAN-D4": 0.16, "B2GP-PLYP-D3(BJ)": 0.42, "CCSD(T)": 0.39}, {"member": "e⁻ + AlBr3(py) → AlBr3⁻ + pyridine", "ωB97M-V": 0.27, "PBE0-D3(BJ)": 0.1, "r²SCAN-D4": 0.06, "B2GP-PLYP-D3(BJ)": 0.27, "CCSD(T)": 0.23}, {"member": "e⁻ + GaBr3(py) → GaBr3⁻ + pyridine", "ωB97M-V": -0.63, "PBE0-D3(BJ)": -0.65, "r²SCAN-D4": -0.71, "B2GP-PLYP-D3(BJ)": -0.47}, {"member": "e⁻ + InBr3(py) → InBr3⁻ + pyridine", "ωB97M-V": -1.1, "PBE0-D3(BJ)": -1.14, "r²SCAN-D4": -1.21, "B2GP-PLYP-D3(BJ)": -1.0}], "agreement": {"margin": 0.05, "all methods": {"on_each_member's_sign": {"agree": 4, "disagree": 0}, "on_each_pair's_order": {"agree": 6, "disagree": 0}}, "PBE0-D3(BJ) against ωB97M-V": {"on_each_member's_sign": {"agree": 4, "disagree": 0}, "on_each_pair's_order": {"agree": 6, "disagree": 0}, "mean_difference": -0.09, "mean_absolute_difference_as_percent_of_the_mean_size": 14.7, "mean_absolute_difference_in_changes_between_members_as_percent_of_their_mean_size": 9.7}, "r²SCAN-D4 against ωB97M-V": {"on_each_member's_sign": {"agree": 4, "disagree": 0}, "on_each_pair's_order": {"agree": 6, "disagree": 0}, "mean_difference": -0.172, "mean_absolute_difference_as_percent_of_the_mean_size": 28.2, "mean_absolute_difference_in_changes_between_members_as_percent_of_their_mean_size": 13.2}, "B2GP-PLYP-D3(BJ) against ωB97M-V": {"on_each_member's_sign": {"agree": 4, "disagree": 0}, "on_each_pair's_order": {"agree": 6, "disagree": 0}, "mean_difference": 0.0575, "mean_absolute_difference_as_percent_of_the_mean_size": 11.8, "mean_absolute_difference_in_changes_between_members_as_percent_of_their_mean_size": 12.1}, "CCSD(T) against ωB97M-V": {"on_each_member's_sign": {"agree": 2, "disagree": 0}, "on_each_pair's_order": {"agree": 1, "disagree": 0}, "mean_difference": -0.05, "mean_absolute_difference_as_percent_of_the_mean_size": 13.9, "mean_absolute_difference_in_changes_between_members_as_percent_of_their_mean_size": 11.1}}}]}